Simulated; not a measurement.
{"formula": "K2Sc2Bi2Se", "space_group": "I4/mmm", "property": "optical response and colour of a metal", "method": {"name": "r²SCAN+rVV10", "program": "dft", "known_error": "In our tests on 21 metals, its reflectance near 633 nm missed the measured one by 4 percentage points in the median, but by 19 to 28 in copper, TiN and AuAl₂, and in an earlier test by 38 in VN."}, "notes": ["The spectrum is that of independent particles, without local fields or spin–orbit coupling. The free electrons' damping isn't calculated, but taken as 0.1 eV. The transitions between bands are smeared by 0.1 eV, and their lifetimes, which would smooth peaks and dips, are left out.", "A reflectance is a flat surface's at normal incidence, and the colour is that of its mirror reflection in daylight. They and ε are means over polarisations. The film is free-standing and has that mean ε, and the sunlight is AM1.5G. The sphere is far smaller than the wavelength, and a value for a range is a mean over photon energy.", "The lowest plasmon is taken as the first energy at which ε₁ rises through zero with an ε₂ under 2, or under 5 if that zero is sharp. The strongest peak of energy loss can lie far higher. Over 8 eV ε₁ often grazes zero, so the plasmon can be many eV wide, and another zero could have counted. Its energy hasn't been tested against measurement."], "values": {"unscreened_plasma_energy_of_free_electrons_eV": 1.56, "least_unscreened_plasma_energy_over_polarisations_eV": 1.38, "polarisation_of_plasmon_and_onset": "across c", "lowest_plasmon_eV": 11.76, "interband_onset_eV": null, "reflectance_percent": {"450 nm": 38, "550 nm": 39, "633 nm": 35, "650 nm": 34}, "permittivity_at_633_nm": {"ε1": 9.4, "ε2": 9.3}, "interband_ε2": {"0.5 eV": 3.3, "0.75 eV": 2.2, "1 eV": 5.7, "1.25 eV": 9.9, "1.5 eV": 8.4, "2 eV": 9.9, "3 eV": 9.0, "5 eV": 5.0}, "colour_CIELAB": {"L*": 69, "a*": -4, "b*": -1, "C*": 4}, "sunlight_absorbed_by_an_opaque_piece_percent": 64, "daylight_through_a_10_nm_film_percent": 36, "width_of_hyperbolic_range_eV": 0.0, "absorption_of_a_small_sphere_in_water_um2_per_um3": {"400 to 700 nm": 15, "700 to 1350 nm": 4.2}, "mean_interband_ε2_from_800_to_2500_nm": 6.0}, "structure": {"cell": {"a": 5.074, "c": 17.761}, "sites": [["K", "4e", 0, 0, 0.1817], ["Sc", "4c", 0, 0.5, 0], ["Bi", "4e", 0, 0, 0.3898], ["Se", "2a", 0, 0, 0]], "relaxed_in": "r²SCAN+rVV10", "starting_structure": "a calculated one from the Alexandria database"}, "ground_state": {"method": "r²SCAN+rVV10", "program": "dft", "energy_above_hull_meV_per_atom": 38, "magnetic_order": "none"}, "notes_on_the_results": {"notes": ["The free electrons' plasma energy is 1.56 eV (1.6 across c and 1.4 along c). The plasmon is given for light polarised across c, where the crystal conducts best. That polarisation's ε₁ first rises through zero at 0.46 eV, but with an ε₂ of 6.3 that is too damped to count as a plasmon. The lowest zero that is sharp, or has little loss, is the plasmon at 11.76 eV.", "Up to 8 eV, the mean ε₂ of the transitions between bands has 5 peaks, of which the lowest in energy and the most prominent are 13 at 2.5 eV, 11 at 3.4 eV, 6.0 at 5.1 eV and 4.7 at 6.4 eV. For light polarised across c, the ε₂ of the transitions between bands is already over 1 at 0.3 eV, the lowest energy that is looked at, so no onset is given. A clear window, in which it stays under 1 just above the plasmon, is looked for only where the plasmon lies under 5 eV.", "At 633 nm, by axis, ε is 10 + 12i across c and 8.3 + 4.7i along c. Depending on the polarisation, it reflects 39% across c and 28% along c, a contrast of 12 points by the unrounded values.", "The absorption of a small sphere of it in water has no strong, clear peak between 0.5 and 5 eV, but rises to 59 μm² per μm³ by 5 eV. The sphere's plasmon needs ε₁ near −3.5 and a small ε₂.", "From 4.19 eV to 5.17 eV, ε₁ is negative for one polarisation and positive for another, and that is the widest of several such stretches. But to count as hyperbolic it has to be larger in size than ε₂ in both, and no such range is 0.05 eV wide. Within that stretch it comes nearest at 5.06 eV, where ε is 2.3 + 6.1i across c and −1.6 + 4.7i along c.", "The remaining notes are on the crystal's structure and ground state.", "Spin–orbit coupling takes the ground state's density of states at the Fermi level from 0.18 to 0.11 per eV per atom."]}, "run_times": {"this_property": ["r²SCAN+rVV10 single point with independent-particle optics (7 atoms, 288 k-points, 144-point k-mesh for the optics, 116 bands, k·p interpolation between the k-points): 59 s on 4 vCPUs (Intel Xeon)."]}}